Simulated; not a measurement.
{"series": "A free film of monoclinic (P2₁/c) HfO2 with (111) faces, 5 layers of cations thick, at its crystal's own lattice, with n × (HCl taken up) on each face of the cell", "what_changes": "the number n", "about": "These values are gathered from the members' own records, and the series may have further members that aren't given here. A pair of members is compared in the methods that have both. The methods disagree on it if two put it in opposite orders, each by more than any stated margin, and it's otherwise too close to tell if one is within that margin. Signs are counted likewise. A percentage is null where the mean size is within the margin. Agreement between methods doesn't show that they're right.", "quantities": [{"quantity": "the mean surface energy of its two faces, against free HCl at 0 K, in J/m²", "methods_and_checks": ["Single points, in VASP unless another code is named, on r²SCAN+rVV10 structures that the learned potential PET-MAD searched, at 0 K with static nuclei. One-shot HSE06 is HSE06's energy and levels on r²SCAN+rVV10's orbitals, without self-consistency. It hasn't been checked against measurements. A search with twice the effort, from another seed, found a lower form, by over 0.02 J/m², in 3 of 34 films with an ending or moved ions that keep their phase. The largest gain was 0.09 J/m², or 8% of their mean surface energy. The records give the forms so found, but a film with no such start may have missed as much."], "members": [{"member": "n = 1", "r²SCAN+rVV10": 1.033, "r²SCAN": 0.847, "PBEsol": 0.787, "LDA": 0.912, "one-shot HSE06": 0.756}, {"member": "n = 3", "r²SCAN+rVV10": 0.107, "r²SCAN": 0.065, "PBEsol": 0.019, "LDA": -0.149, "one-shot HSE06": 0.08}], "agreement": {"margin": 0.02, "all methods": {"on_each_member's_sign": {"agree": 1, "disagree": 1}, "on_each_pair's_order": {"agree": 1, "disagree": 0}}, "r²SCAN against r²SCAN+rVV10": {"on_each_member's_sign": {"agree": 2, "disagree": 0}, "on_each_pair's_order": {"agree": 1, "disagree": 0}, "mean_difference": -0.114, "mean_absolute_difference_as_percent_of_the_mean_size": 20.0, "mean_absolute_difference_in_changes_between_members_as_percent_of_their_mean_size": 15.6}, "PBEsol against r²SCAN+rVV10": {"on_each_member's_sign": {"agree": 1, "disagree": 0, "too_close_to_tell": 1}, "on_each_pair's_order": {"agree": 1, "disagree": 0}, "mean_difference": -0.167, "mean_absolute_difference_as_percent_of_the_mean_size": 29.3, "mean_absolute_difference_in_changes_between_members_as_percent_of_their_mean_size": 17.1}, "LDA against r²SCAN+rVV10": {"on_each_member's_sign": {"agree": 1, "disagree": 1}, "on_each_pair's_order": {"agree": 1, "disagree": 0}, "mean_difference": -0.188, "mean_absolute_difference_as_percent_of_the_mean_size": 33.1, "mean_absolute_difference_in_changes_between_members_as_percent_of_their_mean_size": 14.6}, "one-shot HSE06 against r²SCAN+rVV10": {"on_each_member's_sign": {"agree": 2, "disagree": 0}, "on_each_pair's_order": {"agree": 1, "disagree": 0}, "mean_difference": -0.152, "mean_absolute_difference_as_percent_of_the_mean_size": 26.7, "mean_absolute_difference_in_changes_between_members_as_percent_of_their_mean_size": 27.0}}}, {"quantity": "the film's energy over the compound's usual crystal, against free HCl at 0 K, in meV per cation", "methods_and_checks": ["Single points, in VASP unless another code is named, on r²SCAN+rVV10 structures that the learned potential PET-MAD searched, at 0 K with static nuclei. One-shot HSE06 is HSE06's energy and levels on r²SCAN+rVV10's orbitals, without self-consistency. It hasn't been checked against measurements. A search with twice the effort, from another seed, found a lower form, by over 0.02 J/m², in 3 of 34 films with an ending or moved ions that keep their phase. The largest gain was 0.09 J/m², or 8% of their mean surface energy. The records give the forms so found, but a film with no such start may have missed as much."], "members": [{"member": "n = 1", "r²SCAN+rVV10": 313.3, "r²SCAN": 256.9, "PBEsol": 238.6, "LDA": 276.7, "one-shot HSE06": 229.4}, {"member": "n = 3", "r²SCAN+rVV10": 32.3, "r²SCAN": 19.6, "PBEsol": 5.8, "LDA": -45.2, "one-shot HSE06": 24.4}], "agreement": {"margin": 3.0, "all methods": {"on_each_member's_sign": {"agree": 1, "disagree": 1}, "on_each_pair's_order": {"agree": 1, "disagree": 0}}, "r²SCAN against r²SCAN+rVV10": {"on_each_member's_sign": {"agree": 2, "disagree": 0}, "on_each_pair's_order": {"agree": 1, "disagree": 0}, "mean_difference": -34.6, "mean_absolute_difference_as_percent_of_the_mean_size": 20.0, "mean_absolute_difference_in_changes_between_members_as_percent_of_their_mean_size": 15.6}, "PBEsol against r²SCAN+rVV10": {"on_each_member's_sign": {"agree": 2, "disagree": 0}, "on_each_pair's_order": {"agree": 1, "disagree": 0}, "mean_difference": -50.6, "mean_absolute_difference_as_percent_of_the_mean_size": 29.3, "mean_absolute_difference_in_changes_between_members_as_percent_of_their_mean_size": 17.2}, "LDA against r²SCAN+rVV10": {"on_each_member's_sign": {"agree": 1, "disagree": 1}, "on_each_pair's_order": {"agree": 1, "disagree": 0}, "mean_difference": -57.1, "mean_absolute_difference_as_percent_of_the_mean_size": 33.0, "mean_absolute_difference_in_changes_between_members_as_percent_of_their_mean_size": 14.6}, "one-shot HSE06 against r²SCAN+rVV10": {"on_each_member's_sign": {"agree": 2, "disagree": 0}, "on_each_pair's_order": {"agree": 1, "disagree": 0}, "mean_difference": -45.9, "mean_absolute_difference_as_percent_of_the_mean_size": 26.6, "mean_absolute_difference_in_changes_between_members_as_percent_of_their_mean_size": 27.0}}}, {"quantity": "the film's gap, in eV", "methods_and_checks": ["Single points, in VASP unless another code is named, on r²SCAN+rVV10 structures that the learned potential PET-MAD searched, at 0 K with static nuclei. One-shot HSE06 is HSE06's energy and levels on r²SCAN+rVV10's orbitals, without self-consistency. The crystals' ionisation energies in HSE06, one-shot or self-consistent, against 9 from photoemission on oxides and GaN: 7% off on average (our mark is 10%), and 3 are too large in size; the changes between them are 71% off (mark 50%), and 24 of 27 go the right way. This missed our marks. A search with twice the effort, from another seed, found a lower form, by over 0.02 J/m², in 3 of 34 films with an ending or moved ions that keep their phase. The largest gain was 0.09 J/m², or 8% of their mean surface energy. The records give the forms so found, but a film with no such start may have missed as much. With hydrogen on the faces, the levels depend on which of several nearly tied arrangements is lowest. In 33 of our first 94 watered films with several forms, those within 0.1 eV of each other differed by over 0.5 eV in the vacuum's step, and by up to 1.9 eV, or 30% of an ionisation energy. One-shot gaps are wider than self-consistent ones by 10% in TiO2, 32% in CeO2, and within 5% of them in our other compounds that had both."], "members": [{"member": "n = 1", "r²SCAN+rVV10": 4.41, "one-shot HSE06": 5.57}, {"member": "n = 3", "r²SCAN+rVV10": 3.69, "one-shot HSE06": 4.81}], "agreement": {"margin": 0.05, "one-shot HSE06 against r²SCAN+rVV10": {"on_each_member's_sign": {"agree": 2, "disagree": 0}, "on_each_pair's_order": {"agree": 1, "disagree": 0}, "mean_difference": 1.14, "mean_absolute_difference_as_percent_of_the_mean_size": 28.1, "mean_absolute_difference_in_changes_between_members_as_percent_of_their_mean_size": 5.6}}}, {"quantity": "the crystal's ionisation energy through the film's faces, as their mean, in eV", "methods_and_checks": ["Single points, in VASP unless another code is named, on r²SCAN+rVV10 structures that the learned potential PET-MAD searched, at 0 K with static nuclei. One-shot HSE06 is HSE06's energy and levels on r²SCAN+rVV10's orbitals, without self-consistency. The crystals' ionisation energies in HSE06, one-shot or self-consistent, against 9 from photoemission on oxides and GaN: 7% off on average (our mark is 10%), and 3 are too large in size; the changes between them are 71% off (mark 50%), and 24 of 27 go the right way. This missed our marks. A search with twice the effort, from another seed, found a lower form, by over 0.02 J/m², in 3 of 34 films with an ending or moved ions that keep their phase. The largest gain was 0.09 J/m², or 8% of their mean surface energy. The records give the forms so found, but a film with no such start may have missed as much. With hydrogen on the faces, the levels depend on which of several nearly tied arrangements is lowest. In 33 of our first 94 watered films with several forms, those within 0.1 eV of each other differed by over 0.5 eV in the vacuum's step, and by up to 1.9 eV, or 30% of an ionisation energy. One-shot gaps are wider than self-consistent ones by 10% in TiO2, 32% in CeO2, and within 5% of them in our other compounds that had both."], "members": [{"member": "n = 1", "r²SCAN+rVV10": 8.13, "one-shot HSE06": 8.86}, {"member": "n = 3", "r²SCAN+rVV10": 9.06, "one-shot HSE06": 9.79}], "agreement": {"margin": 0.05, "one-shot HSE06 against r²SCAN+rVV10": {"on_each_member's_sign": {"agree": 2, "disagree": 0}, "on_each_pair's_order": {"agree": 1, "disagree": 0}, "mean_difference": 0.73, "mean_absolute_difference_as_percent_of_the_mean_size": 8.5, "mean_absolute_difference_in_changes_between_members_as_percent_of_their_mean_size": 0.0}}}, {"quantity": "the energy of the change from the bare film, against free HCl at 0 K, in eV for each (HCl taken up)", "methods_and_checks": ["Single points, in VASP unless another code is named, on r²SCAN+rVV10 structures that the learned potential PET-MAD searched, at 0 K with static nuclei. One-shot HSE06 is HSE06's energy and levels on r²SCAN+rVV10's orbitals, without self-consistency. It hasn't been checked against measurements. A search with twice the effort, from another seed, found a lower form, by over 0.02 J/m², in 3 of 34 films with an ending or moved ions that keep their phase. The largest gain was 0.09 J/m², or 8% of their mean surface energy. The records give the forms so found, but a film with no such start may have missed as much."], "members": [{"member": "n = 1", "r²SCAN+rVV10": -2.114, "r²SCAN": -1.941, "PBEsol": -1.864, "LDA": -2.219, "one-shot HSE06": -1.804}, {"member": "n = 3", "r²SCAN+rVV10": -1.641, "r²SCAN": -1.438, "PBEsol": -1.397, "LDA": -1.813, "one-shot HSE06": -1.285}], "agreement": {"margin": 0.03, "all methods": {"on_each_member's_sign": {"agree": 2, "disagree": 0}, "on_each_pair's_order": {"agree": 1, "disagree": 0}}, "r²SCAN against r²SCAN+rVV10": {"on_each_member's_sign": {"agree": 2, "disagree": 0}, "on_each_pair's_order": {"agree": 1, "disagree": 0}, "mean_difference": 0.188, "mean_absolute_difference_as_percent_of_the_mean_size": 10.0, "mean_absolute_difference_in_changes_between_members_as_percent_of_their_mean_size": 6.3}, "PBEsol against r²SCAN+rVV10": {"on_each_member's_sign": {"agree": 2, "disagree": 0}, "on_each_pair's_order": {"agree": 1, "disagree": 0}, "mean_difference": 0.247, "mean_absolute_difference_as_percent_of_the_mean_size": 13.2, "mean_absolute_difference_in_changes_between_members_as_percent_of_their_mean_size": 1.3}, "LDA against r²SCAN+rVV10": {"on_each_member's_sign": {"agree": 2, "disagree": 0}, "on_each_pair's_order": {"agree": 1, "disagree": 0}, "mean_difference": -0.138, "mean_absolute_difference_as_percent_of_the_mean_size": 7.4, "mean_absolute_difference_in_changes_between_members_as_percent_of_their_mean_size": 14.2}, "one-shot HSE06 against r²SCAN+rVV10": {"on_each_member's_sign": {"agree": 2, "disagree": 0}, "on_each_pair's_order": {"agree": 1, "disagree": 0}, "mean_difference": 0.333, "mean_absolute_difference_as_percent_of_the_mean_size": 17.7, "mean_absolute_difference_in_changes_between_members_as_percent_of_their_mean_size": 9.7}}}, {"quantity": "the mean surface stress, in N/m", "methods_and_checks": ["Single points, in VASP unless another code is named, on r²SCAN+rVV10 structures that the learned potential PET-MAD searched, at 0 K with static nuclei. One-shot HSE06 is HSE06's energy and levels on r²SCAN+rVV10's orbitals, without self-consistency. It hasn't been checked against measurements. A search with twice the effort, from another seed, found a lower form, by over 0.02 J/m², in 3 of 34 films with an ending or moved ions that keep their phase. The largest gain was 0.09 J/m², or 8% of their mean surface energy. The records give the forms so found, but a film with no such start may have missed as much."], "members": [{"member": "n = 1", "r²SCAN+rVV10": 2.63}, {"member": "n = 3", "r²SCAN+rVV10": -1.53}]}]}